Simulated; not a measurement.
{"formula": "BaSr3F8", "space_group": "Pm-3m", "property": "point defect", "of": {"defect": "Tb on Sr's site"}, "method": {"name": "HSE06 supercell at one k-point, with the atoms held where r²SCAN left them after a search in PBEsol, and corrected for its size, with the 4f electrons of Tb held in the core, as many as Tb³⁺ has", "program": "VASP 6.6.1, with our DFT code for the band gap and the permittivities, and pydefect 0.10.1 for the correction", "known_error": "This sort of defect wasn't checked systematically, but donors' levels deeper than 0.1 eV were 0.3 eV from measured ones on average, and anion vacancies' 0.5 eV; any level at which the 4f shell of Tb gains or loses an electron is missing, and so is any charge that needs one."}, "notes": ["Only the nearest neighbours are listed, so longer bonds may be left out.", "The remaining notes are on the crystal's structure and ground state.", "The gap of a halide in r²SCAN is typically 25 to 35% too narrow, by our tests."], "caution": "Some of these results are doubtful; see the notes after them.", "values": {"host_band_gap_eV": 8.62, "stable_charges": null, "transition_levels": [{"charges": "+1/0", "above_valence_band_eV": null, "below_conduction_band_eV": null}, {"charges": "0/-2", "above_valence_band_eV": null, "below_conduction_band_eV": null}]}, "structure": {"cell": {"a": 5.894}, "sites": [["Ba", "1a", 0, 0, 0], ["Sr", "3c", 0, 0.5, 0.5], ["F", "8g", 0.2574, 0.2574, 0.2574]], "relaxed_in": "r²SCAN", "starting_structure": "a calculated one from the Alexandria database"}, "ground_state": {"method": "r²SCAN", "program": "our DFT code", "energy_above_hull_meV_per_atom": 14, "magnetic_order": "none"}, "notes_on_the_results": {"notes": ["Charges from +1 to −3 were calculated, in a supercell of 48 atoms whose images lie 10.2 Å apart. There, at one mean-value k-point, away from Γ, VASP relaxed 17 defect structures with PBEsol, and then, with r²SCAN, the best at each charge that the defect held. A relaxation stops, often at its first step in the second functional, once it is predicted to gain under 4 meV more in the first or 8 meV in the second, and that gain is counted. One that runs out of steps may have up to 50 meV left. The size correction (after Kumagai and Oba) uses a static permittivity of 7.0.", "VASP then ran HSE06 on three of the defect's structures and on the perfect cell, with the atoms held. Those are the states that were stable in r²SCAN or might become so, and the hybrid hasn't tested any other charge. The valence-band top is the perfect cell's highest level, moved by r²SCAN's step from its k-point to the true top, and the gap of 8.6 eV is HSE06's by our DFT code.", "As the Fermi level rises through the gap, the defect's charge seems to go from +1 to 0, then −2. (+1/0) isn't settled: at a charge of 0, the study in r²SCAN, with self-interaction taken out, traps its electron, and the hybrid binds it less than that study does, and by under 0.6 eV if at all, on a structure from that study. (0/−2) isn't settled: at a charge of 0, the study in r²SCAN, with self-interaction taken out, traps its electron, and the hybrid binds it less than that study does, and by under 0.6 eV if at all, on a structure from that study. The charge of −2 may not be stable at all, since the state at a charge of 0 may lie lower.", "Counting from the valence-band top, the study from r²SCAN's energies, in the same gap, has (+1/0) at 7.59 eV. That study's energy at a charge of 0 isn't plain r²SCAN's, whose self-interaction tends to spread a carrier. The trapped electron's energy is taken from its orbital, as calculated in the same structure without that carrier. Not all of that study's levels are settled.", "At a charge of +1, it has 8 F at 2.33 Å, where Sr had 8 F at 2.53 Å. At a charge of −2, with one unpaired electron and 35% of the atoms' spin on one Tb and one Ba, it has 8 F at 2.27 to 2.41 Å, where Sr had 8 F at 2.53 Å.", "With self-interaction taken out, the study in r²SCAN traps an electron 1.04 eV from the conduction-band bottom, at a charge of 0. Methods can differ by half an eV or more on such a carrier, even on one structure.", "The 4f electrons of Tb are held in the core, so any band edge, level or trapping that they would bring is left out. At a charge of −1 the extra electrons spread widely from each of the search's usual starting structures that settled in PBEsol, whose conduction band lies too low. So three distorted starting structures were relaxed again at a k-point where that band lies 0.62 eV higher. The lowest structure that kept those electrons localised gave no such state back at the usual k-point, with its atoms held. A DX centre isn't ruled out.", "These further numbers aren't settled. A state at a charge of 0 isn't counted, since a carrier is bound less than in r²SCAN with its self-interaction taken out. If it is counted, then by HSE06's own states, at +1, 0 and −2, (+1/−2) lies 0.07 eV below the conduction-band bottom, and (+1/0) lies 0.11 eV inside the conduction band.", "No starting structure put a second electron into the first one's distortion, so a state with two may lie lower than any here, which would deepen its level or add one.", "HSE06 often makes so wide a gap too narrow, by a few tenths of an eV or, in the widest, by over 2 eV, so levels may lie further from one edge or both than is given, and one just inside the true gap may be missed."]}, "run_times": {"this_property": ["Our DFT code, r²SCAN single point (12 atoms, 54 k-points): 6 s on 4 vCPUs (AMD EPYC).", "Our DFT code, HSE06 single point (12 atoms, 32 k-points): 12 s on 16 vCPUs (AMD EPYC).", "Our DFT code, r²SCAN single point with band energies (12 atoms, 5×5×5 k-mesh, bands at 4 k-points): 7 s on 4 vCPUs (AMD EPYC).", "Our DFT code, r²SCAN DFPT Γ-point phonons, permittivity and Born charges with their ground state (12 atoms, 54 k-points, further k-points of its own for the field's response): 15 s on 16 vCPUs (AMD EPYC).", "pydefect, finite-size charge corrections, 29 runs: 2 to 3 s each on 4 vCPUs (AMD EPYC), summing to 69 s.", "Its runs, timed or not, include those on the perfect crystal, and the semilocal search for the defect's structures."]}}